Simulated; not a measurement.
{"material": "CoAl(110) on C(0001) (graphite structure)", "family": "metal films on covalent crystals", "design": {"metal": "CoAl(110)", "substrate": "graphite(0001)"}, "interface": "CoAl(110) on C(0001) (graphite structure)", "metal_structure": "caesium chloride", "model": "A clean film on a clean face, at 0 K. It is strained to a common cell with at least six of its atoms to a layer, and never to a smaller one or a multiple of that, even where the two lattices match, so it usually meets the face at many different sites. The work of adhesion is the work to part them, or twice the metal's surface energy if that is less. The contact angle follows from it by the Young–Dupré equation.", "method": "r²SCAN+rVV10 with PAW at 450 eV, in the DFT code. The learned potential PET-MAD searched for the face's reconstruction and the film's placing, and DFT relaxed the lowest that it found, with the ceramic's lower half held and the film's outer layers rigid. There is no dipole correction. The ceramic's surface energy is for a slab 50 Å thick, with four times the layers of the one under the film and all its atoms free, by r²SCAN+rVV10, with its own PAW datasets and a smooth cutoff centred on 450 eV, with a dipole correction and 0.05 eV of smearing. A slab half as thick gives the same within 1%. Each material's crystal, the ceramic's surface energy, the metal's and an insulator's band edges were calculated once beforehand, and aren't among this design's timed runs. The crystals and edges are from the DFT code, and a surface energy whose method isn't given above is from the DFT code.", "check_against_measurements": {"summary": "This method failed its check. The work of adhesion was compared with published wetting, mostly read at second hand. Nearly all is of liquid drops, whose works were divided by 0.78, the median ratio of the liquids' measured tensions to the calculated surface energies. On 27 pairs, changes were 0.65 J/m² off, where 0.45 was allowed and predicting none gives 0.61, and the values were 0.7 J/m² too high on average, perhaps because the measured faces were oxidised. Changes of metal on one crystal were 0.44 off, against 0.70, and changes of crystal 0.92, against 0.36. The angle was not scored, and the height and the barrier are unchecked. Only six of the listed crystals were compared, and no film of Sb, Bi or a compound.", "properties": {}}, "warnings": ["The film is perfectly ordered, and none of its elements is let gather at a face. Its contact angle is only formal."], "caution": "Some of these results are doubtful; see the notes after them.", "work_of_adhesion_J_per_m2": 0.38, "work_to_part_J_per_m2": 0.38, "work_to_part_before_sides_relax_J_per_m2": 0.39, "work_to_part_by_PET_MAD_J_per_m2": 0.02, "given_back_as_sides_relax_J_per_m2": {"film": 0.0, "ceramic": 0.01}, "contact_angle_degrees": 149, "metal_surface_energy_J_per_m2": 2.67, "ceramic_surface_energy_mean_of_both_faces_J_per_m2": 0.22, "first_layer_above_highest_ceramic_atom_angstrom": 3.67, "first_layer_to_nearest_ceramic_atom": {"Al–C": {"least_angstrom": 3.6, "mean_angstrom": 3.65, "film_atoms": 7, "film_atoms_near_the_least": 7, "near_means_within_angstrom": 0.35}, "Co–C": {"least_angstrom": 3.78, "mean_angstrom": 3.85, "film_atoms": 7, "film_atoms_near_the_least": 7, "near_means_within_angstrom": 0.35}}, "in_the_top_angstrom_of_a_cell_of_the_bare_face": "2 C", "area_angstrom2": 78.3, "film_principal_strains": [0.0589, -0.0593], "angle_as_laid_between_film_shortest_in_plane_bond_and_face_shortest_repeat_degrees": 10.2, "k_mesh": [4, 2, 1], "crystals": ["CoAl is indexed in Pm-3m, with a = 2.818 Å, as DFT relaxed it. It started from the Materials Project's entry mp-284, which PET-MAD relaxed first."], "structure_relaxed_by_PET_MAD": {"cell_angstrom": [[-1.228, 6.379, 0.0], [-12.276, 0.0, 0.0], [0.0, 0.0, 32.766]], "elements": ["C", "C", "C", "C", "C", "C", "C", "C", "C", "C", "C", "C", "C", "C", "C", "C", "C", "C", "C", "C", "C", "C", "C", "C", "C", "C", "C", "C", "C", "C", "C", "C", "C", "C", "C", "C", "C", "C", "C", "C", "C", "C", "C", "C", "C", "C", "C", "C", "C", "C", "C", "C", "C", "C", "C", "C", "C", "C", "C", "C", "C", "C", "C", "C", "C", "C", "C", "C", "C", "C", "C", "C", "C", "C", "C", "C", "C", "C", "C", "C", "C", "C", "C", "C", "C", "C", "C", "C", "C", "C", "C", "C", "C", "C", "C", "C", "C", "C", "C", "C", "C", "C", "C", "C", "C", "C", "C", "C", "C", "C", "C", "C", "C", "C", "C", "C", "C", "C", "C", "C", "Al", "Al", "Al", "Al", "Al", "Al", "Al", "Co", "Co", "Co", "Co", "Co", "Co", "Co", "Al", "Al", "Al", "Al", "Al", "Al", "Al", "Co", "Co", "Co", "Co", "Co", "Co", "Co", "Al", "Al", "Al", "Al", "Al", "Al", "Al", "Co", "Co", "Co", "Co", "Co", "Co", "Co", "Al", "Al", "Al", "Al", "Al", "Al", "Al", "Co", "Co", "Co", "Co", "Co", "Co", "Co"], "positions_angstrom": [[-11.085, 6.362, 5.5], [-11.085, 2.109, 5.5], [-12.312, 4.235, 5.5], [-8.63, 6.362, 5.5], [-8.63, 2.109, 5.5], [-9.857, 4.235, 5.5], [-6.174, 6.362, 5.5], [-6.174, 2.109, 5.5], [-7.402, 4.235, 5.5], [-3.719, 6.362, 5.5], [-3.719, 2.109, 5.5], [-4.947, 4.235, 5.5], [-1.264, 6.362, 5.5], [-1.264, 2.109, 5.5], [-2.492, 4.235, 5.5], [-8.63, 0.692, 5.5], [-9.857, 2.818, 5.5], [-11.085, 4.944, 5.5], [-6.174, 0.692, 5.5], [-7.402, 2.818, 5.5], [-8.63, 4.944, 5.5], [-3.719, 0.692, 5.5], [-4.947, 2.818, 5.5], [-6.174, 4.944, 5.5], [-1.264, 0.692, 5.5], [-2.492, 2.818, 5.5], [-3.719, 4.944, 5.5], [-11.085, 0.692, 5.5], [-12.312, 2.818, 5.5], [-1.264, 4.944, 5.5], [-9.82, 0.0, 9.065], [-11.048, 2.126, 9.065], [-12.276, 4.252, 9.065], [-7.365, 0.0, 9.065], [-8.593, 2.126, 9.065], [-9.82, 4.252, 9.065], [-4.91, 0.0, 9.065], [-6.138, 2.126, 9.065], [-7.365, 4.252, 9.065], [-2.455, 0.0, 9.065], [-3.683, 2.126, 9.065], [-4.91, 4.252, 9.065], [0.0, 0.0, 9.065], [-1.228, 2.126, 9.065], [-2.455, 4.252, 9.065], [-9.82, 1.418, 9.065], [-11.048, 3.544, 9.065], [-12.276, 5.67, 9.065], [-7.365, 1.418, 9.065], [-8.593, 3.544, 9.065], [-9.82, 5.67, 9.065], [-4.91, 1.418, 9.065], [-6.138, 3.544, 9.065], [-7.365, 5.67, 9.065], [-2.455, 1.418, 9.065], [-3.683, 3.544, 9.065], [-4.91, 5.67, 9.065], [-12.276, 1.418, 9.065], [-1.228, 3.544, 9.065], [-2.455, 5.67, 9.065], [-9.822, -0.003, 13.108], [-11.049, 2.123, 13.107], [-12.277, 4.249, 13.107], [-7.367, -0.003, 13.11], [-8.594, 2.123, 13.109], [-9.822, 4.249, 13.108], [-4.912, -0.003, 13.113], [-6.139, 2.123, 13.111], [-7.367, 4.249, 13.11], [-2.456, -0.003, 13.11], [-3.684, 2.123, 13.112], [-4.912, 4.249, 13.112], [-0.001, -0.003, 13.108], [-1.229, 2.123, 13.109], [-2.456, 4.249, 13.11], [-8.594, 0.706, 13.109], [-9.822, 2.832, 13.108], [-11.049, 4.958, 13.108], [-6.139, 0.706, 13.111], [-7.367, 2.832, 13.11], [-8.594, 4.958, 13.109], [-3.684, 0.706, 13.112], [-4.912, 2.832, 13.112], [-6.139, 4.958, 13.112], [-1.229, 0.706, 13.109], [-2.456, 2.832, 13.11], [-3.684, 4.958, 13.111], [-11.049, 0.706, 13.107], [-12.277, 2.832, 13.108], [-1.229, 4.958, 13.108], [-9.764, -0.009, 16.731], [-10.992, 2.117, 16.737], [-12.219, 4.243, 16.74], [-7.309, -0.009, 16.761], [-8.537, 2.117, 16.758], [-9.764, 4.243, 16.743], [-4.854, -0.009, 16.77], [-6.082, 2.118, 16.778], [-7.309, 4.244, 16.774], [-2.398, -0.009, 16.773], [-3.626, 2.117, 16.772], [-4.854, 4.243, 16.782], [-12.219, -0.01, 16.744], [-1.171, 2.117, 16.752], [-2.399, 4.243, 16.763], [-9.764, 1.409, 16.74], [-10.992, 3.534, 16.738], [-12.22, 5.66, 16.736], [-7.31, 1.408, 16.769], [-8.536, 3.534, 16.762], [-9.764, 5.661, 16.744], [-4.854, 1.409, 16.769], [-6.082, 3.535, 16.782], [-7.31, 5.661, 16.768], [-2.399, 1.408, 16.766], [-3.627, 3.534, 16.775], [-4.854, 5.66, 16.774], [-12.219, 1.408, 16.737], [-1.171, 3.534, 16.75], [-2.399, 5.661, 16.76], [-8.215, 8.941, 21.168], [-9.09, 4.386, 21.185], [-11.198, 6.209, 21.198], [-15.406, 9.854, 21.185], [-13.302, 8.032, 21.197], [-16.281, 5.299, 21.174], [-6.111, 7.12, 21.205], [-6.545, 4.838, 21.379], [-8.654, 6.665, 21.38], [-10.758, 8.487, 21.382], [-13.736, 5.752, 21.381], [-11.632, 3.93, 21.382], [-15.84, 7.575, 21.38], [-17.947, 9.4, 21.378], [-5.502, 3.923, 23.277], [-7.607, 5.746, 23.277], [-9.71, 7.569, 23.278], [-12.693, 4.835, 23.279], [-11.815, 9.391, 23.28], [-14.797, 6.657, 23.278], [-16.9, 8.48, 23.277], [-9.269, 9.846, 23.3], [-10.146, 5.29, 23.304], [-12.252, 7.113, 23.305], [-15.233, 4.38, 23.301], [-14.356, 8.936, 23.304], [-17.335, 6.2, 23.303], [-7.168, 8.025, 23.303], [-8.219, 8.934, 25.273], [-9.096, 4.378, 25.273], [-11.2, 6.201, 25.273], [-15.409, 9.846, 25.273], [-13.304, 8.023, 25.273], [-16.285, 5.29, 25.273], [-6.114, 7.112, 25.273], [-6.553, 4.834, 25.273], [-8.657, 6.656, 25.273], [-10.762, 8.479, 25.273], [-13.743, 5.745, 25.273], [-11.638, 3.923, 25.273], [-15.847, 7.568, 25.273], [-17.952, 9.39, 25.273], [-5.501, 3.923, 27.266], [-7.605, 5.745, 27.266], [-9.709, 7.568, 27.266], [-12.69, 4.834, 27.266], [-11.814, 9.39, 27.266], [-14.795, 6.656, 27.266], [-16.899, 8.479, 27.266], [-9.271, 9.846, 27.266], [-10.148, 5.29, 27.266], [-12.252, 7.112, 27.266], [-15.233, 4.378, 27.266], [-14.356, 8.934, 27.266], [-17.338, 6.201, 27.266], [-7.167, 8.023, 27.266]]}, "structure_relaxed_by_DFT": {"cell_angstrom": [[-1.228, 6.379, 0.0], [-12.276, 0.0, 0.0], [0.0, 0.0, 32.766]], "elements": ["C", "C", "C", "C", "C", "C", "C", "C", "C", "C", "C", "C", "C", "C", "C", "C", "C", "C", "C", "C", "C", "C", "C", "C", "C", "C", "C", "C", "C", "C", "C", "C", "C", "C", "C", "C", "C", "C", "C", "C", "C", "C", "C", "C", "C", "C", "C", "C", "C", "C", "C", "C", "C", "C", "C", "C", "C", "C", "C", "C", "C", "C", "C", "C", "C", "C", "C", "C", "C", "C", "C", "C", "C", "C", "C", "C", "C", "C", "C", "C", "C", "C", "C", "C", "C", "C", "C", "C", "C", "C", "C", "C", "C", "C", "C", "C", "C", "C", "C", "C", "C", "C", "C", "C", "C", "C", "C", "C", "C", "C", "C", "C", "C", "C", "C", "C", "C", "C", "C", "C", "Al", "Al", "Al", "Al", "Al", "Al", "Al", "Co", "Co", "Co", "Co", "Co", "Co", "Co", "Al", "Al", "Al", "Al", "Al", "Al", "Al", "Co", "Co", "Co", "Co", "Co", "Co", "Co", "Al", "Al", "Al", "Al", "Al", "Al", "Al", "Co", "Co", "Co", "Co", "Co", "Co", "Co", "Al", "Al", "Al", "Al", "Al", "Al", "Al", "Co", "Co", "Co", "Co", "Co", "Co", "Co"], "positions_angstrom": [[-11.085, 6.362, 5.5], [-11.085, 2.109, 5.5], [-12.312, 4.235, 5.5], [-8.63, 6.362, 5.5], [-8.63, 2.109, 5.5], [-9.857, 4.235, 5.5], [-6.174, 6.362, 5.5], [-6.174, 2.109, 5.5], [-7.402, 4.235, 5.5], [-3.719, 6.362, 5.5], [-3.719, 2.109, 5.5], [-4.947, 4.235, 5.5], [-1.264, 6.362, 5.5], [-1.264, 2.109, 5.5], [-2.492, 4.235, 5.5], [-8.63, 0.692, 5.5], [-9.857, 2.818, 5.5], [-11.085, 4.944, 5.5], [-6.174, 0.692, 5.5], [-7.402, 2.818, 5.5], [-8.63, 4.944, 5.5], [-3.719, 0.692, 5.5], [-4.947, 2.818, 5.5], [-6.174, 4.944, 5.5], [-1.264, 0.692, 5.5], [-2.492, 2.818, 5.5], [-3.719, 4.944, 5.5], [-11.085, 0.692, 5.5], [-12.312, 2.818, 5.5], [-1.264, 4.944, 5.5], [-9.82, 0.0, 9.065], [-11.048, 2.126, 9.065], [-12.276, 4.252, 9.065], [-7.365, 0.0, 9.065], [-8.593, 2.126, 9.065], [-9.82, 4.252, 9.065], [-4.91, 0.0, 9.065], [-6.138, 2.126, 9.065], [-7.365, 4.252, 9.065], [-2.455, 0.0, 9.065], [-3.683, 2.126, 9.065], [-4.91, 4.252, 9.065], [0.0, 0.0, 9.065], [-1.228, 2.126, 9.065], [-2.455, 4.252, 9.065], [-9.82, 1.418, 9.065], [-11.048, 3.544, 9.065], [-12.276, 5.67, 9.065], [-7.365, 1.418, 9.065], [-8.593, 3.544, 9.065], [-9.82, 5.67, 9.065], [-4.91, 1.418, 9.065], [-6.138, 3.544, 9.065], [-7.365, 5.67, 9.065], [-2.455, 1.418, 9.065], [-3.683, 3.544, 9.065], [-4.91, 5.67, 9.065], [-12.276, 1.418, 9.065], [-1.228, 3.544, 9.065], [-2.455, 5.67, 9.065], [-9.789, -0.044, 12.529], [-11.016, 2.082, 12.53], [-12.244, 4.208, 12.53], [-7.334, -0.044, 12.527], [-8.561, 2.082, 12.528], [-9.789, 4.208, 12.528], [-4.878, -0.044, 12.527], [-6.106, 2.082, 12.527], [-7.334, 4.208, 12.527], [-2.423, -0.044, 12.53], [-3.651, 2.082, 12.529], [-4.878, 4.208, 12.528], [0.032, -0.044, 12.531], [-1.196, 2.082, 12.53], [-2.423, 4.208, 12.53], [-8.563, 0.666, 12.528], [-9.79, 2.792, 12.528], [-11.018, 4.918, 12.529], [-6.108, 0.666, 12.527], [-7.335, 2.792, 12.527], [-8.563, 4.918, 12.527], [-3.652, 0.666, 12.528], [-4.88, 2.792, 12.528], [-6.108, 4.918, 12.528], [-1.197, 0.666, 12.53], [-2.425, 2.792, 12.53], [-3.652, 4.918, 12.529], [-11.018, 0.666, 12.53], [-12.245, 2.792, 12.53], [-1.197, 4.918, 12.53], [-9.851, -0.035, 16.021], [-11.078, 2.091, 16.022], [-12.306, 4.217, 16.029], [-7.395, -0.035, 16.019], [-8.624, 2.092, 16.015], [-9.851, 4.218, 16.018], [-4.94, -0.035, 16.032], [-6.169, 2.092, 16.024], [-7.396, 4.218, 16.011], [-2.485, -0.036, 16.04], [-3.713, 2.09, 16.034], [-4.941, 4.217, 16.021], [-12.306, -0.036, 16.034], [-1.258, 2.09, 16.037], [-2.485, 4.216, 16.039], [-9.849, 1.382, 16.019], [-11.077, 3.508, 16.022], [-12.304, 5.633, 16.026], [-7.395, 1.382, 16.02], [-8.622, 3.508, 16.013], [-9.849, 5.634, 16.017], [-4.939, 1.381, 16.034], [-6.167, 3.508, 16.014], [-7.394, 5.634, 16.019], [-2.484, 1.38, 16.04], [-3.712, 3.506, 16.031], [-4.939, 5.633, 16.035], [-12.304, 1.381, 16.033], [-1.256, 3.507, 16.039], [-2.484, 5.633, 16.038], [-8.206, 8.931, 19.615], [-9.089, 4.375, 19.612], [-11.19, 6.199, 19.617], [-15.397, 9.849, 19.595], [-13.296, 8.023, 19.615], [-16.279, 5.293, 19.613], [-6.105, 7.112, 19.604], [-6.547, 4.834, 19.812], [-8.647, 6.654, 19.811], [-10.751, 8.476, 19.811], [-13.735, 5.746, 19.811], [-11.63, 3.922, 19.81], [-15.84, 7.572, 19.81], [-17.938, 9.391, 19.811], [-5.489, 3.924, 21.722], [-7.594, 5.746, 21.723], [-9.698, 7.568, 21.722], [-12.68, 4.836, 21.721], [-11.803, 9.391, 21.722], [-14.785, 6.659, 21.722], [-16.888, 8.481, 21.722], [-9.261, 9.847, 21.73], [-10.138, 5.29, 21.731], [-12.242, 7.114, 21.731], [-15.222, 4.38, 21.728], [-14.347, 8.937, 21.728], [-17.329, 6.203, 21.73], [-7.155, 8.024, 21.73], [-8.208, 8.936, 23.719], [-9.085, 4.38, 23.719], [-11.19, 6.203, 23.719], [-15.398, 9.848, 23.719], [-13.294, 8.025, 23.719], [-16.275, 5.291, 23.719], [-6.104, 7.114, 23.719], [-6.542, 4.836, 23.719], [-8.647, 6.658, 23.719], [-10.751, 8.481, 23.719], [-13.732, 5.747, 23.719], [-11.628, 3.925, 23.719], [-15.837, 7.569, 23.719], [-17.941, 9.392, 23.719], [-5.49, 3.925, 25.712], [-7.595, 5.747, 25.712], [-9.699, 7.569, 25.712], [-12.68, 4.836, 25.712], [-11.803, 9.392, 25.712], [-14.784, 6.658, 25.712], [-16.889, 8.481, 25.712], [-9.261, 9.848, 25.712], [-10.137, 5.291, 25.712], [-12.242, 7.114, 25.712], [-15.223, 4.38, 25.712], [-14.346, 8.936, 25.712], [-17.327, 6.203, 25.712], [-7.156, 8.025, 25.712]]}, "notes_on_the_results": {"warnings": ["The film lies on a thinner slab than the surface energy is for, and wasn't tried on a thicker one.", "PET-MAD has no long-range dispersion, and widens the gaps between this crystal's layers. The lowest is held 6% too wide. DFT may have stopped before the upper ones closed, so a rise of the whole top layer isn't the film's doing, and the work to part may be a little low.", "The film lies far from the ceramic, and its relaxation tested each atom's force but not the net pull on the film. So it may lie a little high, which would make the work to part a little low."]}, "run_times": ["search of a film's placings with PET-MAD (176 atoms): 246 s on 16 vCPUs (AMD EPYC).", "r²SCAN+rVV10 relaxation of a slab, 5 runs (56 to 176 atoms): 27 to 2,141 s each on 16 vCPUs (AMD EPYC, Intel Xeon)."]}